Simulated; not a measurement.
{"material": "amorphous Ge₄₅Te₅₅", "family": "infrared chalcogenide glasses", "design": {"base": "Ge", "second": "Te", "second_percent": 55, "third": null, "third_percent": 0, "fourth": null, "fourth_percent": 0}, "nominal_atomic_percent": {"Ge": 45.0, "Te": 55.0}, "method": "One cell of this glass, which learned potentials quenched from the melt and DFT then relaxed. One cell's values scatter about the glass's. The melts were cooled under a load, which was chosen to bring six trial glasses near their measured densities. So fast a quench leaves more disorder than a real glass has, and the composition may really crystallise or unmix. The cells were relaxed in r²SCAN+rVV10 at one k-point, without spin, first by VASP and then more tightly by our DFT code, which moved this cell's atoms by up to 0.05 Å. The density, the neighbours, the spectrum and HSE06's levels are our DFT code's, of the cells as it left them. The moduli, the formation energy and any dielectric constant are VASP's, of the cells as VASP had left them. A cell counts as relaxed if no force is over 0.15 eV/Å. A learned potential proposes how the ions follow a strain or a field, and directions in which it slides are pinned. That can leave one cell's modulus a fifth too high. The moduli are Voigt's averages, an upper bound. Neighbours are counted within 0.4 Å of the sum of their covalent radii but not across four-membered rings, and their means are over the atoms. The mean bond length averages each kind of bond's median. The formation energy is from the elements' crystals and molecules, whose runs had their own cutoff and k-meshes, with no correction. The electrons' responses are plain r²SCAN's. The spectrum is our DFT code's, of independent electrons on a 2×2×2 mesh, with the empty bands raised by HSE06's shift. Tauc's line is fitted where α is 100,000 to 400,000 per cm. The index is at 1550 nm, from that spectrum alone. The index leaves out the defects' absorption, below the Tauc gap or under 0.25 eV in r²SCAN. A nearly gapless cell's index can be a fifth from the others'. In plain r²SCAN this cell's gap is 0.25 eV at Γ, but 0.02 eV on the spectrum's mesh, so a gap at Γ overstates its band gap.", "check_against_measurements": {"summary": "Against measurements on chalcogenide films and glasses, this method's mean error, and its root-mean-square error in a change, were: density 3% low and 4% (32 cases, and 1 with no value); Young's modulus 14% low and 20% (32 cases); index 7% high and 11% (18 cases); dielectric constant κ 4% high and 24% (8 cases, and 2 with no value); Tauc gap 22% low and 29% (27 cases). Over amorphous materials of all sorts, they were 1% high and 2% for 50 bond lengths, and 1% high and 13% for 53 coordination numbers. Between like materials the Tauc gap did no better than predicting no change. There were too few cases to judge dielectric constant κ. No formation energy or thermal conductivity was compared. The check didn't have our DFT code's relaxation, spectra and levels, so the errors with those are untested.", "properties": {"density": {"bar": "met", "least_change_taken_as_resolved": "10%"}, "Young's modulus": {"bar": "missed, with an error in a change of 20%, against a bar of 13% and 44% for predicting no change", "least_change_taken_as_resolved": "22%"}, "refractive index": {"bar": "missed, with an error in a change of 11%, against a bar of 3.5% and 22% for predicting no change", "least_change_taken_as_resolved": "13%"}, "mean bond length": {"bar": "missed, with an error in a change of 2.7% among films, against a bar of 2% and 22% for predicting no change", "least_change_taken_as_resolved": "4%"}, "mean coordination number": {"bar": "missed, with an error in a change of 13% (15% among films), against a bar of 10% and 69% for predicting no change", "least_change_taken_as_resolved": "17%"}}, "failed": {"Tauc gap, between like materials": "an error in a change of 29%, against a bar of 9% and 24% for predicting no change"}}, "atoms_in_the_cell": {"Ge": 45, "Te": 55}, "density_g_per_cm3": 5.602, "youngs_modulus_gpa": null, "mean_coordination": 2.9, "mean_bond_length_angstrom": 2.732, "formation_energy_ev_per_atom": 0.057, "refractive_index": 4.646, "bulk_modulus_gpa": null, "shear_modulus_gpa": null, "hse06_gap_between_levels_at_gamma_ev": 0.353, "failures": ["It gave no response to a field. As VASP had left it, its gap in r²SCAN is under 0.25 eV, which is too narrow for a finite field."], "structure_from_the_learned_potential": {"cubic_cell_side_angstrom": 14.404, "positions_angstrom": {"Ge": [[5.378, 9.459, 12.581], [8.803, 4.459, 4.662], [11.618, 6.484, 6.322], [14.305, 1.163, 13.619], [13.307, 11.189, 7.451], [1.499, 4.184, 5.391], [0.638, 7.647, 6.613], [5.297, 9.279, 5.003], [4.199, 7.126, 1.933], [2.445, 12.007, 13.87], [10.135, 10.86, 9.414], [10.209, 9.084, 1.815], [12.667, 0.871, 8.731], [6.473, 13.637, 11.01], [10.75, 0.469, 3.321], [11.37, 6.135, 13.654], [3.126, 6.412, 12.943], [8.33, 12.411, 2.253], [4.338, 3.63, 0.116], [1.48, 9.151, 1.169], [3.552, 13.758, 0.98], [8.951, 3.288, 0.639], [3.454, 10.56, 3.853], [7.977, 5.356, 12.128], [13.918, 12.309, 11.457], [11.04, 3.1, 11.329], [6.73, 2.648, 9.175], [6.268, 5.057, 4.93], [3.893, 2.074, 3.652], [10.023, 1.526, 6.776], [9.172, 10.166, 12.87], [11.867, 12.911, 0.324], [5.582, 2.061, 13.006], [5.67, 14.058, 6.269], [1.14, 7.048, 14.273], [13.806, 4.331, 7.97], [2.775, 1.685, 7.677], [5.883, 11.027, 8.302], [8.017, 9.636, 9.051], [2.203, 11.366, 5.915], [12.321, 5.796, 2.398], [0.088, 3.897, 13.289], [6.55, 6.313, 7.226], [9.676, 9.987, 5.49], [6.78, 0.325, 2.4]], "Te": [[2.1, 4.646, 7.89], [11.449, 9.282, 13.76], [9.306, 12.354, 11.461], [13.325, 6.875, 8.65], [3.521, 4.875, 3.923], [7.587, 10.399, 0.488], [4.723, 11.596, 10.916], [13.676, 0.119, 1.61], [10.567, 12.061, 7.116], [9.515, 4.051, 7.194], [7.263, 13.441, 8.416], [12.536, 1.234, 6.146], [10.504, 3.176, 3.074], [4.044, 9.701, 0.76], [0.742, 4.947, 1.349], [12.779, 8.864, 5.513], [0.363, 11.559, 1.119], [5.995, 5.266, 9.592], [10.118, 0.683, 9.276], [1.976, 8.299, 3.64], [8.866, 7.692, 7.52], [13.337, 4.844, 4.832], [1.763, 14.119, 12.338], [11.683, 3.288, 13.981], [14.356, 12.356, 5.127], [7.118, 11.082, 5.446], [6.329, 3.053, 2.131], [13.915, 6.619, 12.311], [7.846, 8.415, 11.384], [1.522, 1.552, 5.217], [9.601, 0.008, 0.844], [3.324, 8.201, 11.042], [8.508, 0.351, 4.952], [13.668, 2.841, 10.273], [3.443, 13.102, 7.529], [10.531, 5.772, 11.01], [2.63, 4.067, 12.014], [5.262, 2.36, 6.712], [12.399, 10.008, 10.274], [10.017, 6.703, 3.956], [8.741, 6.006, 0.407], [6.473, 7.475, 3.44], [8.07, 2.554, 12.27], [12.885, 8.464, 2.615], [5.92, 14.071, 14.162], [1.493, 9.851, 7.978], [4.545, 13.558, 3.49], [4.678, 1.398, 10.581], [1.268, 9.88, 11.993], [5.559, 6.282, 13.889], [10.698, 11.449, 3.157], [12.251, 14.316, 12.342], [14.363, 13.301, 8.97], [2.554, 1.792, 1.234], [4.639, 8.116, 7.264]]}}, "structure_relaxed_by_dft": {"cubic_cell_side_angstrom": 14.501, "positions_angstrom": {"Ge": [[5.388, 9.634, 12.66], [8.601, 4.082, 4.666], [11.667, 5.601, 6.042], [14.442, 1.232, 13.592], [13.425, 11.244, 7.451], [1.358, 4.437, 5.748], [0.855, 7.507, 6.586], [5.501, 9.411, 5.061], [4.173, 7.228, 1.951], [2.52, 12.26, 14.145], [10.136, 10.881, 9.426], [10.298, 9.002, 1.989], [12.744, 0.86, 8.855], [6.44, 13.725, 11.066], [10.951, 0.318, 3.388], [11.518, 6.125, 13.656], [3.31, 6.46, 12.969], [8.393, 12.432, 2.367], [4.503, 3.724, 0.252], [1.613, 9.348, 1.346], [3.442, 14.062, 1.136], [9.06, 3.351, 0.491], [3.586, 10.56, 3.933], [8.087, 5.5, 12.1], [13.913, 12.22, 11.512], [11.011, 3.232, 11.258], [6.712, 2.638, 9.206], [6.193, 5.243, 5.032], [3.858, 2.286, 3.753], [10.095, 1.39, 6.854], [9.205, 10.287, 13.047], [11.992, 13.102, 0.319], [5.598, 2.091, 13.137], [5.591, 14.134, 6.322], [1.455, 7.343, 14.355], [14.098, 4.474, 7.999], [2.739, 1.796, 7.811], [5.966, 11.074, 8.326], [7.987, 9.647, 9.129], [2.167, 11.625, 5.832], [12.634, 5.895, 1.764], [0.066, 3.879, 13.117], [6.479, 6.425, 7.337], [9.811, 9.98, 5.499], [6.751, 0.323, 2.417]], "Te": [[2.341, 4.644, 8.266], [11.407, 9.398, 14.025], [9.387, 12.384, 11.492], [13.633, 7.057, 8.705], [3.583, 5.026, 4.232], [7.576, 10.597, 0.494], [4.726, 11.613, 10.863], [13.808, 0.31, 1.497], [10.71, 12.069, 7.116], [9.197, 3.782, 7.279], [7.266, 13.552, 8.465], [12.664, 1.384, 6.286], [10.673, 3.046, 3.024], [4.211, 9.959, 1.217], [0.701, 5.205, 1.147], [12.831, 8.135, 5.787], [0.378, 11.648, 1.152], [5.981, 5.263, 9.657], [10.163, 0.49, 9.318], [1.994, 8.359, 3.769], [8.809, 7.68, 7.63], [13.06, 4.285, 3.985], [1.777, 14.184, 12.465], [11.687, 3.338, 13.931], [14.291, 12.204, 5.018], [7.326, 11.191, 5.549], [6.394, 3.102, 2.178], [14.294, 7.776, 12.402], [7.736, 8.565, 11.563], [1.546, 1.748, 5.354], [9.63, 14.482, 0.986], [3.69, 8.115, 10.971], [8.664, 0.277, 4.958], [13.652, 2.993, 10.303], [3.349, 13.277, 7.554], [10.632, 5.905, 10.969], [2.649, 4.133, 12.092], [5.246, 2.347, 6.848], [12.377, 10.03, 10.318], [9.736, 6.458, 4.392], [9.049, 6.088, 0.279], [6.47, 7.529, 3.447], [8.114, 2.575, 12.419], [12.947, 8.388, 2.788], [5.817, 14.207, 14.35], [1.568, 9.896, 7.764], [4.424, 13.652, 3.552], [4.672, 1.398, 10.753], [1.504, 9.877, 11.759], [5.664, 6.416, 14.088], [10.778, 11.438, 3.232], [12.373, 14.424, 12.409], [14.438, 13.322, 9.048], [2.542, 2.036, 1.336], [4.621, 8.309, 7.283]]}}, "structure_as_vasp_had_left_it": {"cubic_cell_side_angstrom": 14.515, "positions_angstrom": {"Ge": [[5.396, 9.635, 12.684], [8.638, 4.119, 4.695], [11.697, 5.609, 6.059], [14.441, 1.232, 13.612], [13.444, 11.244, 7.478], [1.356, 4.414, 5.745], [0.893, 7.506, 6.595], [5.521, 9.415, 5.057], [4.179, 7.237, 1.933], [2.51, 12.263, 14.156], [10.144, 10.898, 9.441], [10.318, 9.022, 1.993], [12.754, 0.859, 8.862], [6.44, 13.742, 11.077], [10.949, 0.332, 3.387], [11.534, 6.146, 13.677], [3.311, 6.463, 12.977], [8.4, 12.444, 2.389], [4.472, 3.738, 0.255], [1.598, 9.359, 1.351], [3.439, 14.065, 1.134], [9.054, 3.366, 0.483], [3.596, 10.566, 3.939], [8.099, 5.533, 12.101], [13.938, 12.242, 11.534], [11.002, 3.25, 11.263], [6.719, 2.641, 9.216], [6.199, 5.226, 5.008], [3.861, 2.276, 3.757], [10.107, 1.384, 6.859], [9.215, 10.304, 13.07], [11.982, 13.103, 0.32], [5.588, 2.101, 13.158], [5.601, 14.137, 6.317], [1.455, 7.35, 14.371], [14.111, 4.47, 8.005], [2.757, 1.785, 7.818], [5.962, 11.084, 8.341], [7.996, 9.66, 9.135], [2.175, 11.624, 5.841], [12.643, 5.906, 1.77], [0.054, 3.883, 13.128], [6.516, 6.421, 7.323], [9.838, 9.988, 5.511], [6.753, 0.322, 2.408]], "Te": [[2.344, 4.641, 8.27], [11.425, 9.411, 14.037], [9.385, 12.404, 11.51], [13.656, 7.063, 8.711], [3.574, 5.025, 4.229], [7.584, 10.601, 0.508], [4.725, 11.623, 10.88], [13.804, 0.299, 1.506], [10.731, 12.085, 7.127], [9.219, 3.781, 7.306], [7.274, 13.565, 8.47], [12.678, 1.377, 6.286], [10.661, 3.074, 3.025], [4.204, 9.973, 1.211], [0.695, 5.203, 1.144], [12.869, 8.141, 5.816], [0.362, 11.67, 1.161], [5.992, 5.276, 9.652], [10.169, 0.487, 9.328], [2.001, 8.358, 3.773], [8.844, 7.7, 7.634], [13.075, 4.282, 3.993], [1.766, 14.2, 12.48], [11.687, 3.345, 13.944], [14.31, 12.197, 5.029], [7.346, 11.201, 5.548], [6.386, 3.098, 2.182], [14.301, 7.781, 12.414], [7.755, 8.579, 11.575], [1.544, 1.724, 5.364], [9.622, 14.506, 0.986], [3.695, 8.12, 10.977], [8.655, 0.295, 4.96], [13.652, 2.999, 10.316], [3.357, 13.282, 7.565], [10.661, 5.936, 10.982], [2.642, 4.135, 12.097], [5.262, 2.345, 6.839], [12.385, 10.041, 10.333], [9.771, 6.491, 4.403], [9.055, 6.112, 0.278], [6.484, 7.528, 3.433], [8.106, 2.589, 12.423], [12.97, 8.398, 2.795], [5.814, 14.216, 14.354], [1.591, 9.894, 7.782], [4.422, 13.653, 3.554], [4.667, 1.406, 10.763], [1.505, 9.881, 11.765], [5.675, 6.434, 14.086], [10.805, 11.467, 3.234], [12.375, 14.437, 12.422], [14.46, 13.341, 9.061], [2.529, 2.024, 1.344], [4.648, 8.302, 7.279]]}}, "notes_on_the_results": {"why_null": "Values of youngs_modulus_gpa, bulk_modulus_gpa and shear_modulus_gpa that aren't known to be sound are left out."}, "run_times": ["melt and quench on a learned NEP in LAMMPS, and an anneal on PET-MAD-S 1.6, 6 runs (100 atoms): 1,172 to 1,862 s each on 4 vCPUs (AMD EPYC).", "r²SCAN+rVV10 relaxation in our DFT code, 6 runs (100 atoms): 55 to 190 s each on 8 vCPUs (AMD EPYC).", "r²SCAN optical spectrum and HSE06 levels in our DFT code, 6 runs (100 atoms): 112 to 236 s each on 16 vCPUs (AMD EPYC)."]}